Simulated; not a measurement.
{"formula": "Sr3CoRu2O9", "space_group": "P-3m1", "property": "refractive index and optical absorption", "method": {"name": "r²SCAN+U by independent particles, moved to HSE06's gap, without excitons, local fields, phonons or spin–orbit coupling", "program": "dft", "known_error": "We have no test on magnets, and in our tests on 54 other crystals with direct gaps over 1.2 eV, it missed the refractive index measured below the gap by 3% on average."}, "notes": ["In a magnet one shift for all transitions is crude, and those within an ion's own shell, which colour many such crystals, are missing.", "The onsets share the error of HSE06's gap. In our tests on 44 magnetic insulators of 3d metals, HSE06 missed the measured gap, mostly an edge of absorption, by 0.7 eV on average, and was usually too wide.", "The remaining notes are on the crystal's structure and ground state.", "r²SCAN+U can choose the wrong magnetic order, or give one to a crystal that really has none."], "caution": "Some of these results are doubtful; see the notes after them.", "structure": {"cell": {"a": 5.566, "c": 6.826}, "sites": [["Sr", "1a", 0, 0, 0], ["Sr", "2d", "1/3", "2/3", 0.3393], ["Co", "1b", 0, 0, 0.5], ["Ru", "2d", "1/3", "2/3", 0.8303], ["O", "3e", 0.5, 0, 0], ["O", "6i", 0.171, 0.829, 0.6729]], "relaxed_in": "r²SCAN+U (U = 2.3 eV on Co)", "starting_structure": "a calculated one from the Alexandria database"}, "values": {"refractive_index_at_long_wavelengths": 2.71, "electronic_permittivity": 7.33, "refractive_index_at_589_nm": 3.62, "refractive_index_at_589_nm_by_polarisation": {"across c": 3.61, "along c": 3.64}, "birefringence_at_long_wavelengths": 0.012, "birefringence_at_589_nm": 0.032, "abbe_number": null, "onset_of_direct_absorption_at_1_per_μm_eV": 1.94, "onset_above_band_gap_eV": 0.38, "onset_of_direct_absorption_at_10_per_μm_eV": 2.2, "direct_absorption_at_589_nm_per_μm": 6.2, "efficiency_of_an_ideal_solar_cell_0.5_μm_thick_by_direct_absorption_percent": 18.8}, "ground_state": {"method": "r²SCAN+U", "program": "dft", "energy_above_hull_meV_per_atom": 0, "magnetic_order": "antiferromagnetic"}, "notes_on_the_results": {"notes": ["Every transition is moved up by 0.72 eV, which makes the least direct gap 1.83 eV, as in HSE06. The band gap in HSE06 is 1.56 eV, and without phonons nothing is absorbed between the two.", "The transition across r²SCAN+U's least direct gap is forbidden or nearly so: its Kane energy 2|p|²/m is under 0.01 eV. No transition at that point up to 3.0 eV higher has a mean Kane energy of 1 eV.", "The polarisations' onsets lie close together: their spread, from where one reaches 1 per μm to where all do, is 0.08 eV.", "Up to 9 eV, the mean ε₂, smoothed by 0.1 eV, has peaks of 11 at 2.5 eV, 8.0 at 4.5 eV and 4.1 at 7.7 eV.", "Light of 589 nm lies above the direct gap, so the index there is the real part of a complex one, which we haven't tested and which can change fast with the wavelength. The mean index doesn't rise from 656 nm to 486, where it is 3.28 and 3.22, so it has no Abbe number.", "Sunlight (AM1.5G) offers 27.0 mA/cm² above the band gap of 1.56 eV, of which a film 500 nm thick on a mirror, with no reflection at its front, absorbs 16.4 by direct transitions. With only the radiative loss of a perfect absorber with that gap, a film's efficiency would be 18.8%.", "The order of its spins splits polarisations that the given structure makes alike, so the spread of the onsets is unsure, and the birefringence may owe something to that order.", "HSE06 can hold up moments and open a false gap in a compound of a 4d or 5d metal that is really a metal, as many ruthenates and molybdates are.", "The remaining notes are on the crystal's structure and ground state.", "The crystal has moments on Ru, which has no U, and in our tests on such compounds the gap in r²SCAN+U was typically a third of HSE06's.", "The ground state leaves out spin–orbit coupling, which is strong on Ru, and can change or remove the moments, and with them the order and any gap."]}, "run_times": {"this_property": ["HSE06 single point with band energies (30 atoms, 30 k-points, bands at 5 k-points, spin-polarised): 3.0 min on 16 vCPUs (AMD EPYC).", "r²SCAN+U single point with independent-particle optics (30 atoms, 120 k-points, 60-point k-mesh for the optics, 276 bands, k·p interpolation between the k-points, spin-polarised): 2.1 min on 16 vCPUs (AMD EPYC).", "r²SCAN+U single point with independent-particle optics (30 atoms, 120 k-points, 1 k-point for the optics, 98 empty bands, spin-polarised): 58 s on 16 vCPUs (AMD EPYC).", "Together these used 97 vCPU-minutes."]}}